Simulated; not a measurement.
{"formula": "Hf6Cu7Zn16", "space_group": "Fm-3m", "property": "optical response and colour of a metal", "method": {"name": "r²SCAN", "program": "dft", "known_error": "In our tests on 21 metals, its reflectance near 633 nm missed the measured one by 4 percentage points in the median, but by 19 to 28 in copper, TiN and AuAl₂, and in an earlier test by 38 in VN."}, "notes": ["The spectrum is that of independent particles, without local fields or spin–orbit coupling. The free electrons' damping isn't calculated, but taken as 0.1 eV. The transitions between bands are smeared by 0.1 eV, and their lifetimes, which would smooth peaks and dips, are left out.", "A reflectance is a flat surface's at normal incidence, and the colour is that of its mirror reflection in daylight. They and ε are means over polarisations. The film is free-standing and has that mean ε, and the sunlight is AM1.5G. The sphere is far smaller than the wavelength, and a value for a range is a mean over photon energy. The dip is the lowest clear local minimum from 390 to 750 nm, and its place is only rough.", "r²SCAN puts the filled d bands of Cu too high, so any transitions from them begin too low, in a true metal by some tenths of an eV.", "The lowest plasmon is taken as the first energy at which ε₁ rises through zero with an ε₂ under 2, or under 5 if that zero is sharp. The strongest peak of energy loss can lie far higher. Over 8 eV ε₁ often grazes zero, so the plasmon can be many eV wide, and another zero could have counted. Its energy hasn't been tested against measurement."], "structure": {"cell": {"a": 11.923}, "sites": [["Hf", "24e", 0.3059, 0, 0], ["Cu", "4a", 0, 0, 0], ["Cu", "24d", 0, 0.25, 0.25], ["Zn", "32f", 0.1198, 0.1198, 0.1198], ["Zn", "32f", 0.3327, 0.3327, 0.3327]], "relaxed_in": "r²SCAN", "starting_structure": "a calculated one from the Materials Project"}, "values": {"unscreened_plasma_energy_of_free_electrons_eV": 2.55, "lowest_plasmon_eV": 14.66, "interband_onset_eV": null, "reflectance_percent": {"450 nm": 57, "550 nm": 54, "633 nm": 58, "650 nm": 58}, "permittivity_at_633_nm": {"ε1": -4.2, "ε2": 19}, "dip_in_reflectance": {"wavelength_nm": 550, "reflectance_percent": 54}, "interband_ε2": {"0.5 eV": 92, "0.75 eV": 53, "1 eV": 48, "1.25 eV": 48, "1.5 eV": 31, "2 eV": 20, "3 eV": 10, "5 eV": 9.7}, "plasmonic_quality_−ε1/ε2_at_633_nm": 0.22, "colour_CIELAB": {"L*": 80, "a*": 1, "b*": 0, "C*": 1}, "sunlight_absorbed_by_an_opaque_piece_percent": 37, "daylight_through_a_10_nm_film_percent": 23, "absorption_of_a_small_sphere_in_water_um2_per_um3": {"400 to 700 nm": 18, "700 to 1350 nm": 3.9}, "mean_interband_ε2_from_800_to_2500_nm": 51}, "ground_state": {"method": "r²SCAN", "program": "dft", "energy_above_hull_meV_per_atom": 0, "magnetic_order": "none"}, "notes_on_the_results": {"notes": ["The mean ε₁ first rises through zero at 0.89 eV, but with an ε₂ of 44 that is too damped to count as a plasmon. The lowest zero that is sharp, or has little loss, is the plasmon at 14.66 eV.", "Up to 8 eV, the mean ε₂ of the transitions between bands has a local peak of 14 at 4.3 eV. It is already over 1 at 0.3 eV, the lowest energy that is looked at, so no onset is given. A clear window, in which it stays under 1 just above the plasmon, is looked for only where the plasmon lies under 5 eV.", "Between 0.5 and 5 eV, a small sphere of it in water absorbs with its most prominent peak at 3.64 eV, where its cross-section for each volume is 39 μm² per μm³ and ε is −0.12 + 8.8i. By 5 eV that cross-section has risen further, to 55. The sphere's plasmon needs ε₁ near −3.5 and a small ε₂."]}, "run_times": {"this_property": ["r²SCAN single point with independent-particle optics (29 atoms, 5×5×5 k-mesh, 400 bands, k·p interpolation between the k-points): 3.0 min on 4 vCPUs (AMD EPYC)."]}}